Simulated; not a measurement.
{"formula": "LiInSe2", "space_group": "Pna2_1", "property": "point defect", "of": {"defect": "Se on In's site"}, "method": {"name": "HSE06 supercell at one k-point, with the atoms held where r²SCAN+rVV10 left them after a search in PBEsol, and corrected for its size", "program": "VASP 6.6.1, with our DFT code for the band gap and the permittivities, and pydefect 0.10.1 for the correction"}, "notes": ["Charges from +3 to −3 were calculated, in a supercell of 48 atoms whose images lie 9.9 Å apart. There, at one mean-value k-point, away from Γ, VASP relaxed 29 defect structures with PBEsol, and then, with r²SCAN+rVV10, the best at each charge that the defect held. A relaxation stops, often at its first step in the second functional, once it is predicted to gain under 4 meV more in the first or 8 meV in the second, and that gain is counted. One that runs out of steps may have up to 50 meV left. The size correction (after Kumagai and Oba) uses a static permittivity of 7.5 to 8.4 by axis.", "VASP then ran HSE06 on six of the defect's structures and on the perfect cell, with the atoms held. Those are the states that were stable in r²SCAN or might become so, and the hybrid hasn't tested any other charge. The valence-band top is the perfect cell's highest level, moved by r²SCAN's step from its k-point to the true top, and the gap of 2.7 eV is HSE06's by our DFT code.", "Only the nearest neighbours are listed, so longer bonds may be left out.", "The remaining notes are on the crystal's structure and ground state.", "The gap in r²SCAN+rVV10 is typically 20 to 30% too narrow, by our tests."], "caution": "Some of these results are doubtful; see the notes after them.", "structure": {"cell": {"a": 7.22, "b": 8.419, "c": 6.824}, "sites": [["Li", "4a", 0.0872, 0.1233, 0], ["In", "4a", 0.0802, 0.6257, 0.0019], ["Se", "4a", 0.0811, 0.6307, 0.3823], ["Se", "4a", 0.0824, 0.121, 0.3722]], "relaxed_in": "r²SCAN+rVV10", "starting_structure": "a calculated one from the Materials Project"}, "values": {"host_band_gap_eV": 2.66, "stable_charges": [1, 0, -1], "transition_levels": [{"charges": "+1/0", "above_valence_band_eV": 1.1, "below_conduction_band_eV": 1.55}, {"charges": "0/-1", "above_valence_band_eV": 1.43, "below_conduction_band_eV": 1.22}]}, "ground_state": {"method": "r²SCAN+rVV10", "program": "our DFT code", "energy_above_hull_meV_per_atom": 0, "magnetic_order": "none"}, "notes_on_the_results": {"notes": ["As the Fermi level rises through the gap, the defect's charge goes from +1 to 0, then −1. (+1/0) lies 1.10 eV above the valence-band top and 1.55 eV below the conduction-band bottom. (0/−1) lies 1.43 eV above the valence-band top and 1.22 eV below the conduction-band bottom.", "Counting from the valence-band top, the study from r²SCAN+rVV10's energies, in the same gap, has (+1/0) at 1.05 eV; (0/−1) at 1.43 eV; (−1/−3) at 2.56 eV.", "At a charge of +1, it has 4 Se at 2.54 to 2.59 Å, where In had 4 Se at 2.59 Å. At a charge of 0, with one unpaired electron and 89% of the atoms' spin on two Se, it has 4 Se at 2.56 to 3.02 Å, where In had 4 Se at 2.59 Å, and lies 0.6 Å off the site. At a charge of −1, it has 3 Se at 2.53 to 2.63 Å, where In had 4 Se at 2.59 Å (of which 1 Se is now 3.47 Å away), and lies 1.0 Å off the site.", "HSE06 often makes so wide a gap too narrow, by a few tenths of an eV or, in the widest, by over 2 eV, so levels may lie further from one edge or both than is given, and one just inside the true gap may be missed.", "Another form of this crystal is 1 meV per atom lower, so this one may be unstable to a distortion that this supercell can't hold."], "on_the_method": {"known_error": "This sort of defect wasn't checked systematically, but donors' levels deeper than 0.1 eV were 0.3 eV from measured ones on average, and anion vacancies' 0.5 eV."}}, "run_times": {"this_property": ["Our DFT code, r²SCAN single point, 2 runs (16 atoms): 13 s (24 k-points) and 29 s (96 k-points) on 4 vCPUs (Intel Xeon 6975P-C).", "Our DFT code, r²SCAN single point with band energies, 3 runs (16 atoms): from 15 s (24 k-points, bands at 4 k-points) to 53 s (54 k-points, bands at 4 k-points) on 4 vCPUs (Intel Xeon), summing to 2.0 min.", "Our DFT code, HSE06 single point (16 atoms, 36 k-points): 1.8 min on 16 vCPUs (AMD EPYC).", "Our DFT code, r²SCAN DFPT Γ-point phonons, permittivity and Born charges with their ground state (16 atoms, 36 k-points, further k-points of its own for the field's response): 73 s on 16 vCPUs (AMD EPYC).", "pydefect, finite-size charge corrections, 37 runs: 2 to 3 s each on 4 vCPUs, summing to 80 s.", "Its runs, timed or not, include those on the perfect crystal, and the semilocal search for the defect's structures."]}}